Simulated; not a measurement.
{"formula": "C12H11CdCl2N5O3", "space_group": "P-1", "property": "spin–orbit splittings at the band edges", "method": {"name": "r²SCAN with spin–orbit coupling", "program": "dft", "known_error": "In our tests on 11 semiconductors with no atom heavier than tellurium, r²SCAN's split-off energies were typically 5% under the measured ones (in Carrier and Wei, arXiv:cond-mat/0403409), while its gaps are usually too narrow, and its spin splittings have had only one test against measurement (Sakano et al., arXiv:1205.3005)."}, "notes": ["The bands, and so the gap, were made self-consistent with spin–orbit coupling, with no atom moved.", "The crystal has an inversion, which with time reversal keeps every level twofold, so no band's spins are split.", "Coordinates of k are in the reciprocal axes of the conventional cell.", "The remaining notes are on the crystal's structure and ground state.", "The gap in r²SCAN+rVV10 is typically 20 to 30% too narrow, by our tests."], "structure": {"cell": {"a": 7.153, "b": 9.149, "c": 11.325, "alpha": 82.58, "beta": 90.02, "gamma": 88.43}, "sites": [["Cd", "2i", 0.2498, 0.4171, 0.4957], ["C", "2i", 0.0755, -0.0003, 0.7284], ["C", "2i", 0.1076, 0.144, 0.6801], ["C", "2i", 0.1283, 0.8873, 0.6631], ["C", "2i", 0.2132, 0.9217, 0.5531], ["C", "2i", 0.2231, 0.5755, 0.076], ["C", "2i", 0.2272, 0.4652, 0.0018], ["C", "2i", 0.2421, 0.0693, 0.511], ["C", "2i", 0.3167, 0.5173, 0.8956], ["C", "2i", 0.3318, 0.8314, 0.0662], ["C", "2i", 0.3369, 0.1101, 0.3976], ["C", "2i", 0.367, 0.6598, 0.9068], ["C", "2i", 0.4713, 0.7624, 0.8233], ["O", "2i", 0.0862, 0.2894, 0.1288], ["O", "2i", 0.1642, 0.2381, 0.9527], ["O", "2i", 0.5039, 0.8901, 0.8353], ["N", "2i", 0.1548, 0.3224, 0.0296], ["N", "2i", 0.1873, 0.1776, 0.5743], ["N", "2i", 0.3072, 0.6928, 0.0175], ["N", "2i", 0.3727, 0.2472, 0.3692], ["N", "2i", 0.4676, 0.3042, 0.2734], ["H", "2i", 0.0103, 0.9755, 0.8147], ["H", "2i", 0.0692, 0.2366, 0.7268], ["H", "2i", 0.1026, 0.7737, 0.6969], ["H", "2i", 0.1651, 0.5759, 0.164], ["H", "2i", 0.2569, 0.836, 0.5002], ["H", "2i", 0.2589, 0.9215, 0.0109], ["H", "2i", 0.2756, 0.8182, 0.156], ["H", "2i", 0.3383, 0.4559, 0.8215], ["H", "2i", 0.3775, 0.0249, 0.3436], ["H", "2i", 0.4796, 0.8558, 0.0693], ["H", "2i", 0.4841, 0.4142, 0.2739], ["Cl", "2i", 0.0463, 0.5256, 0.648], ["Cl", "2i", 0.433, 0.6217, 0.3687]], "relaxed_in": "r²SCAN+rVV10", "starting_structure": "a measured one from the Crystallography Open Database"}, "values": {"r²SCAN_gap_without_the_coupling_eV": 2.44, "r²SCAN_gap_with_the_coupling_eV": 2.44, "valence_top_at": "zone-boundary point k = (0.5, 0, 0)", "conduction_bottom_at": "zone-boundary point k = (0.5, 0.5, 0)", "valence_spin_splitting_meV": 0, "valence_spin_splitting_coefficient_α_eV_Å": 0, "conduction_spin_splitting_meV": 0, "conduction_spin_splitting_coefficient_α_eV_Å": 0}, "ground_state": {"method": "r²SCAN+rVV10", "program": "dft", "energy_above_hull_meV_per_atom": 327, "magnetic_order": "none"}, "notes_on_the_results": {"notes": ["Without the coupling, neither edge is a threefold level that lies clear of the other bands, so no split-off energy is given.", "The remaining notes are on the crystal's structure and ground state.", "Its volume ends 6% smaller than in the measured structure from which it began. The calculation leaves out thermal and zero-point expansion."]}, "run_times": {"this_property": ["r²SCAN single point, 2 runs (68 atoms): 11 s (18 k-points) and 29 s (60 k-points) on 16 vCPUs (AMD EPYC).", "r²SCAN single point with band energies, 2 runs (68 atoms, 18 k-points): 46 s (bands at 66 k-points) and 49 s (bands at 84 k-points) on 16 vCPUs (AMD EPYC).", "r²SCAN+SOC single point with band energies (68 atoms, 18 k-points, with a search for the band edges over many further k-points): 52 s on 16 vCPUs (AMD EPYC).", "Together these used 50 vCPU-minutes."]}}